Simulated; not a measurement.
{"subject": "Diffusion of one Ti adatom on Ag(111) under 1.5% of biaxial compression", "series": ["Adatoms on Ag(111) under 1.5% of biaxial compression, in which the adatom changes", "Ti adatoms on Ag(111), under strain, in which the biaxial strain changes"], "substrate": "The cell has Ag₆₄ and one adatom, in 11.36 × 11.36 Å at 60°, and is 22.6 Å high. It was cut from the fcc crystal (a = 4.077 Å in r²SCAN+rVV10), with close-packed rows along x, and its lowest 32 atoms are held. The clean slab was relaxed in each semilocal method, also from one random shake, which found nothing lower by over 0.02 eV. No other reconstruction was tried, whatever the real face does.", "method": {"r²SCAN+rVV10": "Plane-wave PAW in the DFT code, with a cutoff of 450 eV (the middle of a smooth one), 3 × 3 k-points centred on Γ, Gaussian smearing of 0.15 eV extrapolated to zero, and a dipole correction. Spin is collinear, with a free moment. Each site and saddle is converged to 0.03 eV/Å on DFT's own forces, and each saddle's DFT curvature along its path is negative or nearly zero, unless a doubt says otherwise. Forces had an SCF tolerance of 1e-6 eV an atom, which is looser than the default. Each energy had the default, and the program's search for lower electronic states.", "PBEsol": "Converged in the same way at its own lattice constant (-0.6%), with a cutoff of 420 eV. Its points began at r²SCAN+rVV10's, and it had no search of its own for other sites or paths.", "RPBE": "Converged in the same way at its own lattice constant (+3.3%), with a cutoff of 420 eV. Its points began at r²SCAN+rVV10's, and it had no search of its own for other sites or paths.", "search": "The learned potential PET-MAD-S v1.6.0 and then PET-OMat-S v1.0.0, corrected to this case's 12 r²SCAN+rVV10 points, proposed the structures. From 6 unlike places it found 2 sites and traced 1 path between sites, and 4 exchanges with one surface atom, of which DFT followed the lowest if it came within about 0.6 eV of the hops. Every energy here is DFT's, but which sites a saddle joins, and the stability of each point in other directions, rest on that corrected potential. An exchange that DFT didn't follow can still end far below the adatom's lowest site.", "left_out": "The energies have no zero-point or thermal part, and no spin–orbit coupling. The cell is neutral, and the surface has no defects but those named."}, "known_errors": ["No measurement on a strained, capped, alloyed or partly covered metal was compared. Against 87 measured barriers on flat faces, mostly of metals, r²SCAN+rVV10's median error is 26% (0.08 eV), more often too high than too low, which misses our mark of 20%. Between cases that share an adatom or a substrate and differ by over 0.1 eV, it has the right order in 169 of 186 pairs, with a mean error of 47% of the mean difference. The measurements have errors too, and those of different laboratories sometimes differ severalfold. On the 67 that all three have, the median errors are 25% in r²SCAN+rVV10, 26% in PBEsol and 19% in RPBE.", "Against 26 measured adsorption energies of metal atoms, nearly all on metals, r²SCAN+rVV10's median error is 26% (0.53 eV; always guessing the measured median gives 15%), and it binds too strongly in 21. That misses our mark of 10%.", "A harder search from other starts, begun on another potential, was made for 24 random cases of this sort. It changed none of 31 barriers by over 0.03 eV, and 2 more had a value in only one of the searches. Rearranged structures are only met by chance, and it met one over 0.1 eV below the usual search's lowest in 1 of those cases. In one its lowest site was 1.6 eV (20%) higher.", "In 15 random cases on flat metals, two more layers with a finer k-mesh and more vacuum changed barriers by a mean of 0.01 eV (2% of their mean size) and at most 0.03 eV, and adsorption energies by a mean of 0.04 eV (1% or less of their mean size) and at most 0.14 eV. In 1 case the larger cell gave no barrier. In one more the two cells' lowest sites were unlike structures, 2.8 eV apart.", "In 11 random cases on flat metals, a wider cell changed barriers by a mean of 0.01 eV (3% of their mean size) and at most 0.07 eV, and adsorption energies by a mean of 0.04 eV (1% of their mean size) and at most 0.11 eV. In one more the two cells' lowest sites were unlike structures, 1.1 eV apart."], "meanings": "An adsorption energy is from the clean slab and the free atom, and is negative where the atom binds. A barrier for hopping is the highest saddle on the lowest route that was found from the adatom's lowest site to a copy of it, less that site's energy. A structure counts as rearranged, and not as a site, if an atom of the slab has left its place, or if the adatom lies over 2 Å below where it would touch the slab from above (by covalent radii).", "energies_eV": {"barrier for hopping, in the easiest direction": {"r²SCAN+rVV10": 0.021, "PBEsol": 0.021, "RPBE": 0.012}, "adsorption energy": {"r²SCAN+rVV10": -2.492, "PBEsol": -3.063, "RPBE": -2.096}}, "agreement_between_methods": ["The barrier for hopping spans 0.009 eV among these 3 methods, or 50% of their mean size.", "The adsorption energy spans 0.967 eV among these 3 methods, or 38% of their mean size.", "They agree on the sign of each energy that more than one of them gives."], "rates_per_second": {"about": "At 25, 100, 250 and 400 °C, for crossing one copy of that saddle from the site that its barrier counts from, by transition-state theory with no tunnelling or recrossing. Every method takes r²SCAN+rVV10's prefactors, which treat the adatom alone, on a held slab, as a quantum harmonic oscillator. The prefactors haven't been checked against measurements, and an error of 0.1 eV in a barrier changes a rate 49-fold at 25 °C and 5.6-fold at 400 °C.", "hopping, in the easiest direction": {"prefactor": "1.7e12, 1.7e12, 1.7e12, 1.7e12 (from vibrations of 2.2, 2.3 and 5.1 THz at the site, and 3.1 and 5.1 THz across the saddle)", "note": "The barrier is under 3 kT from 25 °C in r²SCAN+rVV10, PBEsol and RPBE. The motion is then no longer by separate hops, and the rate is only a scale.", "r²SCAN+rVV10": "7.3e11, 8.6e11, 1.0e12, 1.2e12", "PBEsol": "7.3e11, 8.6e11, 1.0e12, 1.2e12", "RPBE": "1.0e12, 1.1e12, 1.3e12, 1.3e12", "fastest_over_slowest": "1.4, 1.3, 1.2, 1.2"}}, "routes_in_r²SCAN+rVV10": {"barrier for hopping, in the easiest direction": "Routes of this height span the whole plane. On the corrected potential one of them has 2 moves, of 1.6 and 1.6 Å, and advances by (1.4, -2.5) Å."}, "sites_and_saddles_in_r²SCAN+rVV10": {"lowest site": {"place": "an hcp hollow (above an atom of the second layer)", "nearest_neighbours_A": "2 Ag at 2.73, 1 Ag at 2.74", "height_over_the_clean_slab's_outermost_atom_A": 2.1, "most_displaced_atom_of_the_slab": "Ag, by 0.07 Å", "adatom's_Bader_charge_e": 0.83, "adatom's_Hirshfeld_moment_muB": 2.46, "cell's_moment_muB": 3.05, "change_in_the_work_function_eV": -0.88, "atoms_around_the_adatom_A": "Ti 0.00 0.00 0.00; Ag -1.44 0.84 -2.16; Ag 0.02 -1.68 -2.15; Ag 1.47 0.84 -2.15; Ag -2.81 -1.63 -2.06; Ag 0.02 3.26 -2.07; Ag 2.85 -1.63 -2.07"}, "saddle of the hop": {"energy_over_the_lowest_site_eV": 0.021, "place": "a bridge", "nearest_neighbours_A": "2 Ag at 2.67, 1 Ag at 3.10, 1 Ag at 3.13", "height_over_the_clean_slab's_outermost_atom_A": 2.09, "most_displaced_atom_of_the_slab": "Ag, by 0.15 Å", "adatom's_Bader_charge_e": 0.83, "adatom's_Hirshfeld_moment_muB": 2.43, "cell's_moment_muB": 3.03, "change_in_the_work_function_eV": -0.9, "adatom's_rough_share_of_the_motion_along_the_path": 0.99, "atoms_around_the_adatom_A": "Ti 0.00 0.00 0.00; Ag -0.77 1.29 -2.21; Ag 0.74 -1.31 -2.21; Ag 2.06 1.19 -1.99; Ag -2.09 -1.21 -2.00; Ag 0.70 3.69 -2.08; Ag 3.54 -1.24 -2.08; Ag -3.57 1.22 -2.08; Ag -0.73 -3.71 -2.08"}, "other site 1": {"energy_over_the_lowest_site_eV": 0.003, "place": "an fcc hollow (above no atom of the second layer)", "nearest_neighbours_A": "2 Ag at 2.73, 1 Ag at 2.74", "height_over_the_clean_slab's_outermost_atom_A": 2.1, "most_displaced_atom_of_the_slab": "Ag, by 0.07 Å", "adatom's_Bader_charge_e": 0.83, "adatom's_Hirshfeld_moment_muB": 2.46, "cell's_moment_muB": 3.05, "change_in_the_work_function_eV": -0.88, "atoms_around_the_adatom_A": "Ti 0.00 0.00 0.00; Ag -0.01 1.67 -2.16; Ag 1.45 -0.85 -2.16; Ag -1.46 -0.85 -2.15; Ag 2.82 1.62 -2.06; Ag -2.84 1.62 -2.06; Ag -0.01 -3.27 -2.06"}}, "clean_surface": {"work_function_eV": {"r²SCAN+rVV10": 4.55, "PBEsol": 4.66, "RPBE": 4.27}, "top_layer's_d_band_centre_from_the_Fermi_level_eV": {"r²SCAN+rVV10": {"Ag": -4.51}}}, "free_atom": {"moment_muB": {"r²SCAN+rVV10": 4.0, "PBEsol": 4.0, "RPBE": 3.7}, "note": "Each is that method's lowest state, while the real atom has 2 unpaired electrons (by ASE's table)."}, "run_times": ["r²SCAN+rVV10 relaxation of a bulk metal in the DFT code (1 atoms): 8 s on 8 vCPUs (AMD EPYC).", "r²SCAN+rVV10 relaxation of a clean slab (64 atoms): 290 s on 16 vCPUs (AMD EPYC).", "search for sites and paths on the learned potential PET-MAD-S v1.6.0 (65 atoms): 255 s on 8 vCPUs (AMD EPYC).", "r²SCAN+rVV10 single points that steer the search in the DFT code, 3 runs (65 atoms): 16 to 36 s each on one H100.", "search for sites and paths on the learned potential PET-OMat-S v1.0.0, corrected to the DFT points so far, 2 runs (65 atoms): 135 to 221 s each on 8 vCPUs (AMD EPYC, Intel Xeon).", "r²SCAN+rVV10 points that settle a minimum, and its search for lower states, in the DFT code, 2 runs (65 atoms): 58 to 66 s each on one H100.", "r²SCAN+rVV10 points that settle a saddle, and its search for lower states, in the DFT code (65 atoms): 85 s on one H100.", "r²SCAN+rVV10 single point of a clean slab, with the search for lower states, in the DFT code (64 atoms): 331 s on 16 vCPUs (AMD EPYC).", "r²SCAN+rVV10 states of a free atom in the DFT code (1 atoms): 146 s on 8 vCPUs (AMD EPYC).", "r²SCAN+rVV10 single points for the adatom's vibrations in the DFT code, 2 runs (65 atoms): 58 to 59 s each on one H100.", "PBEsol relaxation of a bulk metal in the DFT code (1 atoms): 8 s on 8 vCPUs (AMD EPYC).", "PBEsol relaxation of a clean slab, 2 runs (64 atoms): 42 to 643 s each on 16 vCPUs (Intel Xeon).", "PBEsol single point of a clean slab, with the search for lower states, in the DFT code (64 atoms): 177 s on 16 vCPUs (AMD EPYC).", "PBEsol states of a free atom in the DFT code (1 atoms): 24 s on 8 vCPUs (AMD EPYC).", "PBEsol points that settle a minimum, and its search for lower states, in the DFT code, 2 runs (65 atoms): 29 to 35 s each on one H100.", "PBEsol points that settle a saddle, and its search for lower states, in the DFT code (65 atoms): 39 s on one H100.", "RPBE relaxation of a bulk metal in the DFT code (1 atoms): 8 s on 8 vCPUs (AMD EPYC).", "RPBE relaxation of a clean slab, 2 runs (64 atoms): 30 to 497 s each on 16 vCPUs (AMD EPYC 9755).", "RPBE single point of a clean slab, with the search for lower states, in the DFT code (64 atoms): 641 s on 16 vCPUs (Intel Xeon).", "RPBE states of a free atom in the DFT code (1 atoms): 65 s on 8 vCPUs (AMD EPYC).", "RPBE points that settle a minimum, and its search for lower states, in the DFT code, 2 runs (65 atoms): 32 to 44 s each on one H100.", "RPBE points that settle a saddle, and its search for lower states, in the DFT code (65 atoms): 95 s on one H100."]}